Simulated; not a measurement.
{"formula": "Ra2AmS6", "space_group": "P4_2/nmc", "property": "relaxed structure and formation energy", "method": {"name": "r²SCAN+rVV10", "program": "dft", "known_error": "On compounds of Pa to Cm in our tests, with or without rVV10, it missed over 50 measured formation enthalpies by 0.07 to 0.08 eV per atom and 147 volumes by 2.2% on average."}, "notes": ["DFT took every step of the relaxation. No distortion of lower symmetry was looked for, except any that an order of spins or orbitals brings, so the crystal may be unstable against one.", "The values with spin–orbit coupling rest on a further run, with no atom moved and the spins started along c. All the others leave it out. With Pa to Cm we haven't tested the coupling's effect on the formation energy against measurement, and it can differ much between functionals and between programs.", "The hull is built from a list of measured and predicted phases of these elements, in the same method. Most of those were relaxed by a learned potential and then loosely by DFT, which in a few left the potential's cell as it was.", "In our tests the cohesive energies of Th to Cm missed by up to 1 eV per atom.", "The density takes Am's mass number as 243.", "A label such as S1 counts that element's sites, in the structure's order.", "Our list of phases has no other structure of this formula, so none was compared.", "Nearly all the compounds of Am and Ra from which the hull is built are copies of like elements' compounds, so a missing competing phase is likelier than usual.", "A partly filled 5f shell has several states in r²SCAN, and a calculation can end in one that is up to 0.1 eV per atom above the lowest, with another gap and another ranking of the magnetic orders. In our tests against measurement, r²SCAN bound trivalent americium too weakly, by about 0.8 eV for each Am atom, and tetravalent by 0.4. So it can make americium divalent where it really isn't.", "The moments on americium are the spins alone, without the orbital moment. In trivalent americium, the usual kind, the orbital moment cancels the spin, so americium may really have no moment.", "Radium and americium have no stable isotopes, so this crystal is radioactive.", "Its two gaps alone don't show whether spin–orbit coupling has inverted the bands.", "r²SCAN+rVV10 can choose the wrong magnetic order, or give one to a crystal that really has none."], "caution": "Some of these results are doubtful; see the notes after them.", "structure": {"origin_choice": 2, "cell": {"a": 5.514, "c": 16.05}, "sites": [["Ra", "4c", 0.75, 0.25, 0.1185], ["Am", "2a", 0.75, 0.25, 0.75], ["S", "4d", 0.25, 0.25, 0.2332], ["S", "8g", 0.25, 0.5629, 0.4163]], "relaxed_in": "r²SCAN+rVV10", "before_relaxation": {"source": "a guess, made by putting other elements into another crystal's structure, with its cell estimated from like compounds, by learned potentials and a fit to DFT's volumes", "space_group": "P4_2/nmc", "origin_choice": 2, "cell": {"a": 5.553, "c": 16.253}, "sites": [["Ra", "4c", 0.75, 0.25, 0.1155], ["Am", "2a", 0.75, 0.25, 0.75], ["S", "4d", 0.25, 0.25, 0.2285], ["S", "8g", 0.25, 0.5606, 0.4162]]}}, "values": {"formation_energy_eV_per_atom": -1.641, "energy_above_hull_meV_per_atom": 17, "cohesive_energy_eV_per_atom": 4.35, "band_gap_eV": 0.22, "gap_is_direct": false, "least_direct_gap_eV": 0.24, "density_g_per_cm3": 6.04, "volume_Å3_per_atom": 27.11, "magnetic_order": "ferromagnetic", "kind_of_order_is_decided_in_this_method": false, "net_moment_μB_per_formula_unit": 5.0, "formation_energy_with_spin_orbit_eV_per_atom": -1.659, "band_gap_with_spin_orbit_eV": 0.21, "dimensions_of_bonding": 3, "is_polar": false, "nearest_neighbours_Å": {"S–S": 2.06, "Am–S": 2.77, "Ra–S": 3.3}, "neighbours": {"Ra": "10 S at 3.30 to 3.64 Å", "Am": "8 S (4 at 2.77 and 4 at 2.86 Å)", "S1": "2 Am at 2.77 Å (169° apart) and 4 Ra (2 at 3.31 and 2 at 3.64 Å)", "S2": "1 S at 2.06 Å, 1 Am at 2.86 Å and 3 Ra (2 at 3.30 and 1 at 3.40 Å)"}, "lowest_mixture_of_other_formulas": [{"formula": "RaS3", "space_group": "P-42_1m", "share_of_atoms": 0.556, "formation_energy_eV_per_atom": -1.265, "structure_is_by_analogy": true}, {"formula": "RaAm2S4", "space_group": "Pnma", "share_of_atoms": 0.389, "formation_energy_eV_per_atom": -2.127, "structure_is_by_analogy": true}, {"formula": "RaS", "space_group": "Fm-3m", "share_of_atoms": 0.056, "formation_energy_eV_per_atom": -2.289, "structure_is_by_analogy": true}], "energy_above_that_mixture_meV_per_atom": 17}, "notes_on_the_results": {"notes": ["Through its 10 S, Ra shares faces with 3 Ra and 4 Am, edges with 4 Ra and 1 Am, and corners with 6 Ra. Through its 8 S, Am shares faces with 8 Ra, edges with 2 Ra, and corners with 4 Am.", "The formation energy is relative to bcc Ra, double hcp Am (antiferromagnetic in r²SCAN+rVV10, unlike the real metal) and orthorhombic S₈.", "The relaxed crystal is itself among the listed phases, one built by analogy with a form of Ba₂US₆.", "The magnetic order is undecided, since the lowest states are too close to rank with confidence.", "The band gap is indirect, from a point near k = (0.4, 0, 0.5) to a point near k = (0.29, 0, 0.5). At their nearest, the two edges' k-points lie 0.12 Å⁻¹ apart. Both edges of the gap belong to the majority spin. The least direct gap within one spin lies at a point near k = (0.38, 0, 0.5). r²SCAN puts the filled 5f levels of americium too high and the empty ones too low, so the real gap may be much wider than r²SCAN's. Here k is in the reciprocal axes of the conventional cell."]}, "run_times": {"relaxation_and_ground_state": ["r²SCAN+rVV10 single point, 3 runs (18 atoms, spin-polarised): from 72 s to 82 s (both of those: 32 k-points, light settings) on 4 vCPUs (Intel Xeon), summing to 3.9 min.", "r²SCAN+rVV10 single point, 10 runs (spin-polarised): from 29 s (36 atoms, 16 k-points, light settings) to 4.5 min (72 atoms, 32 k-points, light settings) on 16 vCPUs, summing to 14 min.", "r²SCAN+rVV10 relaxation (18 atoms, 36 k-points, spin-polarised, 5 steps): 2.2 min on 16 vCPUs (Intel Xeon).", "r²SCAN+rVV10 single point with band energies, 3 runs (18 atoms, spin-polarised): from 38 s (100 k-points, bands at 28 k-points) to 2.1 min (100 k-points, bands at 44 k-points) on 16 vCPUs, summing to 3.7 min.", "r²SCAN+rVV10+SOC single point with band energies, 2 runs (18 atoms, 32 k-points): 5.4 min (bands at 18 k-points) and 50 min (with a search for the band edges over many further k-points) on 16 vCPUs (Intel Xeon).", "Together these used 20 vCPU-hours."]}}